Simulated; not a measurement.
{"material": "amorphous Hf₄₆Al₂₉Ta₂₅ oxide", "nominal_atomic_percent": {"Al": 9.73, "Hf": 15.44, "O": 66.44, "Ta": 8.39}, "how_its_cells_were_made": "The learned potential PET-MAD-S 1.6 cooled 6 melts of about 99 atoms (starting temperature 3900 to 4500 K) at 87 to 99 K/ps, with its pressure corrected to DFT's, to 45% of their starting temperature, and then to 300 K in a few ps. VASP, in r²SCAN+rVV10 without spin, then relaxed each glass's atoms and volume at 0 K. Springs kept the hot anions from pairing. So fast a quench leaves more disorder than a real glass has, and the composition may really crystallise or unmix.", "cell": "Number 4 of 6. One cell's values scatter about the glass's.", "atoms_in_the_cell": {"Al": 10, "Hf": 15, "O": 65, "Ta": 8}, "structure": {"method": "A learned potential's quench, last relaxed in r²SCAN+rVV10 by our DFT code.", "cubic_cell_side_angstrom": 10.532, "positions_angstrom": {"Al": [[9.4, 1.65, 5.22], [3.52, 4.57, 1.59], [4.16, 1.81, 0.3], [8.85, 5.68, 4.28], [7.82, 6.92, 1.64], [7.04, 0.45, 3.74], [9.39, 0.66, 7.73], [4.7, 2.0, 4.98], [7.26, 5.1, 9.75], [9.2, 8.59, 4.11]], "Hf": [[1.86, 8.72, 2.6], [8.97, 4.02, 7.18], [8.42, 9.6, 9.85], [8.56, 2.25, 10.49], [0.76, 3.48, 9.53], [10.24, 0.93, 2.31], [1.44, 0.27, 10.27], [10.49, 4.98, 1.71], [6.49, 9.38, 6.15], [6.14, 5.68, 6.8], [4.73, 7.01, 3.63], [3.06, 8.49, 5.85], [6.52, 2.07, 7.83], [3.26, 2.19, 8.04], [8.96, 7.44, 7.31]], "O": [[0.25, 4.98, 7.83], [8.51, 5.7, 5.98], [3.92, 8.67, 2.25], [7.72, 9.5, 4.54], [8.84, 0.32, 0.9], [10.26, 9.44, 3.0], [8.27, 5.67, 8.41], [2.06, 4.22, 2.56], [1.96, 4.52, 5.52], [7.04, 5.42, 0.94], [2.92, 2.05, 4.62], [2.81, 7.34, 4.11], [5.66, 2.88, 3.81], [6.93, 3.83, 6.82], [10.34, 0.42, 6.17], [10.52, 5.25, 3.82], [6.21, 7.63, 2.39], [3.26, 10.48, 6.36], [6.93, 7.55, 6.92], [4.96, 1.78, 9.24], [1.17, 5.13, 0.1], [3.71, 5.62, 0.2], [9.83, 7.87, 9.23], [5.83, 0.62, 5.02], [4.13, 0.05, 0.46], [7.24, 2.63, 1.4], [8.36, 9.45, 7.64], [9.74, 7.98, 5.63], [4.98, 8.46, 5.19], [7.54, 8.31, 0.59], [7.96, 0.95, 9.01], [1.59, 1.91, 7.09], [8.21, 1.64, 6.61], [8.58, 1.28, 3.71], [2.07, 6.78, 9.01], [8.6, 7.12, 3.29], [4.57, 8.19, 10.22], [4.77, 5.25, 2.61], [5.78, 5.78, 8.96], [1.2, 6.94, 1.81], [1.55, 0.22, 1.82], [7.24, 3.36, 9.29], [1.48, 8.81, 0.26], [9.83, 2.56, 8.41], [4.13, 8.4, 7.86], [5.58, 5.85, 4.99], [0.57, 1.61, 4.17], [4.73, 2.51, 6.7], [10.29, 3.1, 2.54], [10.37, 10.45, 9.09], [9.49, 6.54, 0.87], [9.5, 4.05, 0.07], [7.81, 4.62, 3.36], [3.95, 5.88, 7.28], [5.75, 0.04, 7.6], [1.64, 7.26, 6.57], [0.16, 1.87, 0.32], [2.54, 4.02, 8.41], [6.25, 0.0, 2.28], [6.3, 9.93, 10.03], [2.86, 0.15, 8.79], [9.93, 3.35, 5.48], [1.85, 9.6, 4.55], [4.53, 3.15, 1.28], [2.5, 2.21, 10.13]], "Ta": [[0.68, 7.14, 10.39], [6.35, 3.92, 2.43], [1.98, 5.51, 7.11], [1.02, 3.58, 4.08], [1.75, 0.76, 5.57], [4.61, 9.88, 9.03], [4.05, 6.63, 9.25], [5.62, 9.14, 1.28]]}}, "density": {"method": "The volume that VASP's r²SCAN+rVV10 gave after the learned potential's quench.", "known_error": "It was 4% from the measured density (root mean square) in 45 oxide glasses and dense films.", "g_per_cm3": 7.73}, "thermal_conductivity": {"method": "Calculated by the harmonic theory of Allen and Feldman, in r²SCAN+rVV10 without spin, by our plane-wave PAW DFT code. That relaxed the cell's atoms again at its volume, to 0.003 eV/Å, and found its force constants by perturbation theory, at 500 eV and Γ. They were interpolated to 4×4×4 wavevectors, with the long-ranged forces of the Born charges. A mode's diffusivity sums its couplings to the others by the heat flux, and we gave that sum's delta function a Gaussian's standard deviation of 1.3 meV, which is four spacings of the lower half of the modes. The modes have Bose–Einstein statistics, and the structure is frozen at every temperature. Anharmonicity, the long free paths of sound waves, any electrons' heat and a film's interfaces are left out.", "known_error": "It usually reads low, and it failed its check on films. For about 55 bulk oxide glasses at room temperature, it gave a median 0.8 of the measured value, and 0.65 to 1.1 for eight in ten. About a quarter of those were measured as diffusivities, which we multiplied by our own heat capacities. For 19 oxide and nitride films the median was 0.8 too, but that range was 0.5 to 1.6, and it predicted the changes between one laboratory's films no better than assuming none. In–Zn and In–Ga–Zn oxides read 0.45 to 0.75, and no oxide of Hf or Zr could be checked. Other temperatures are nearly unchecked, and the cold values can be much lower still, as Si₃N₄'s was at 100 K.", "at_300_k_w_per_m_k": 0.834, "along_x_y_and_z_at_300_k_w_per_m_k": [0.783, 0.856, 0.863], "by_temperature_w_per_m_k": {"100 K": 0.375, "150 K": 0.537, "200 K": 0.665, "250 K": 0.762, "300 K": 0.834, "400 K": 0.927, "500 K": 0.981, "600 K": 1.01}}, "dielectric_response": {"method": "Perturbation theory in r²SCAN+rVV10 by our DFT code, on a shifted 2×2×2 mesh, with the ions' part from the harmonic modes at Γ. One soft mode can dominate that part in a cell.", "known_error": "These weren't themselves checked against measurements. In 356 oxide cells both constants were a median 2% above those of a method in VASP, whose static constant erred by about 25% against measured oxides. That one was 1.6 to 1.8 times too high for five of nine films with much La or Zr, and only 0.4 to 0.6 of the four highest measured constants, those of Nb₂O₅, SrTa₂O₆, LaLuO₃ and a bismuth borate.", "electronic_dielectric_constant": 4.08, "static_dielectric_constant": 16.4, "mean_born_charges_e": {"Al": 3.11, "Hf": 4.91, "O": -2.32, "Ta": 5.79}}, "run_times": ["r²SCAN+rVV10 relaxation, perturbation theory with a field and Allen–Feldman sums in our DFT code (98 atoms): 550 s on 16 vCPUs (AMD EPYC)."]}